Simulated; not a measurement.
{"formula": "TaOAt2", "space_group": "C2/m", "property": "one free layer's structure and bands, and the energy to peel it off the crystal", "method": {"name": "r²SCAN+rVV10, with HSE06 for the gap that is marked so", "program": "dft", "known_error": "In our tests its exfoliation energies lay within the wide scatter of measurements for three crystals and 35% under the one measurement for a fourth, the gaps of 11 monolayers were on average a fifth narrower than tunnelling spectra give on a substrate (which itself narrows them), and the ionisation energies of three dichalcogenides were within 0.15 eV of the usual values on a substrate, so that with the narrow gaps their affinities came out 0.4 to 0.6 eV too large, while wide-gap BN's ionisation energy was 1.5 eV too small. Those tests were all without HSE06."}, "notes": ["X lies along the layer's a, and Y along its b.", "The layer's other figures leave out spin–orbit coupling.", "The layer was relaxed with about 14 Å of vacuum between its images, keeping its symmetry, and wasn't tested for distortions or unstable vibrations. Its cell is converged to about 0.3% by its stress, with any steps made between relaxations in fixed cells.", "The space group and the ground state are the bulk crystal's, as are the sizes of the errors in the later notes, though their warnings about the method hold for the layer too.", "The remaining notes are on the crystal's structure and ground state.", "Nearly all the compounds of At from which the hull is built are copies of like elements' compounds, so a missing competing phase is likelier than usual.", "Spin–orbit coupling, left out unless a result names it, is strong in At. In our r²SCAN tests it raised four astatides' formation energies by 0.2 eV per At atom, lowered KAtF₄'s by as much, and narrowed the astatides' gaps by up to 0.9 eV.", "With spin–orbit coupling a gap in r²SCAN+rVV10 is usually too narrow, so it needn't be nearer the real one than the gap without."], "caution": "Some of these results are doubtful; see the notes after them.", "structure": {"free_layer": {"layer_group_in_its_standard_setting": "pmmm", "cell": {"a": 3.879, "b": 7.608, "gamma": 90.0}, "columns": ["element", "x", "y", "height_Å"], "atoms": [["Ta", 0.0, 0.2015, 0.0], ["Ta", 0.0, 0.7984, 0.0], ["O", 0.5, 0.208, 0.0], ["O", 0.5, 0.792, 0.0], ["At", 0.0, 0.0, -2.421], ["At", 0.0, 0.5, -1.935], ["At", 0.0, 0.5, 1.935], ["At", 0.0, 0.0, 2.421]], "relaxed_in": "r²SCAN+rVV10"}, "bulk_crystal": {"cell": {"a": 15.973, "b": 3.878, "c": 7.629, "beta": 105.45}, "sites": [["Ta", "4i", 0.0005, 0, 0.2987], ["O", "4i", 0.4993, 0, 0.7086], ["At", "4i", 0.1261, 0, 0.0692], ["At", "4i", 0.1567, 0, 0.5897]], "relaxed_in": "r²SCAN+rVV10", "starting_structure": "a guess, made by putting other elements into another crystal's structure, with its cell estimated from like compounds, by learned potentials and a fit to DFT's volumes"}}, "values": {"exfoliation_energy_meV_per_Å2": 18.0, "exfoliation_energy_meV_per_atom": 67, "layer_band_gap_eV": 0.97, "layer_gap_is_direct": null, "layer_least_direct_gap_eV": 1.03, "layer_least_direct_gap_at": "Γ", "layer_band_gap_hse06_eV": 1.44, "layer_band_gap_with_spin_orbit_eV": 0.74, "layer_ionisation_energy_eV": 4.61, "layer_electron_affinity_eV": 3.64, "layer_magnetic_order": "none", "layer_thickness_between_outermost_nuclei_Å": 4.84, "layer_strain_when_freed_percent": {"least": -0.3, "greatest": 0.0}, "layer_spacing_in_the_crystal_Å": 7.7, "shortest_contact_between_layers_Å": 4.09}, "ground_state": {"method": "r²SCAN+rVV10", "program": "dft", "energy_above_hull_meV_per_atom": 7, "magnetic_order": "none"}, "notes_on_the_results": {"notes": ["The layer's gap comes out indirect, with its valence top at Γ and its conduction bottom at Y, but by under 0.1 eV, too little for the method to settle.", "In HSE06, by the DFT code, at the same positions and without spin–orbit coupling, the layer's gap is 1.44 eV, indirect by 0.11 eV. The crystal's gap in HSE06 is 1.38 eV.", "In the DFT code's r²SCAN+rVV10, the layer's gap is 0.74 eV with spin–orbit coupling and 0.97 eV without. The gaps alone don't show whether it has inverted the bands.", "The shortest contact between the crystal's layers is At–At, which may be partly a chemical bond, unlike those in the van der Waals crystals of our tests.", "The remaining notes are on the crystal's structure and ground state.", "At its size, the gap in r²SCAN+rVV10 is typically 20 to 40% too narrow, by our tests, and can be under half the real one."]}, "run_times": {"this_property": ["r²SCAN+rVV10 single point, 5 runs (8 atoms): from 46 s (20 k-points, cell with vacuum) to 67 s (32 k-points, cell with vacuum) on 4 vCPUs (Intel Xeon), summing to 4.9 min.", "r²SCAN+rVV10 single point (8 atoms, 160 k-points): 20 s on 16 vCPUs (Intel Xeon).", "r²SCAN+rVV10 relaxation in a fixed cell, 4 runs (8 atoms, 32 k-points, cell with vacuum): from 28 s (3 steps) to 43 s (4 steps) on 16 vCPUs, summing to 2.2 min.", "r²SCAN+rVV10 single point with band energies, 2 runs (8 atoms, 32 k-points, bands at 65 k-points, cell with vacuum): 16 to 26 s each on 16 vCPUs.", "r²SCAN+rVV10 single point with band energies, 2 runs (8 atoms, 32 k-points, bands at 26 k-points, cell with vacuum): 70 to 79 s each on 4 vCPUs (Intel Xeon).", "HSE06 single point with band energies (8 atoms, 30 k-points, bands at 3 k-points): 49 s on 32 vCPUs (Intel Xeon).", "HSE06 single point with band energies (8 atoms, 80 k-points, bands at 3 k-points): 27 s on 16 vCPUs (AMD EPYC).", "HSE06 single point (8 atoms, 30 k-points): 34 s on 32 vCPUs (Intel Xeon).", "HSE06 single point (8 atoms, 80 k-points): 67 s on 16 vCPUs (Intel Xeon).", "r²SCAN+rVV10+SOC single point with band energies, 2 runs (8 atoms, 20 k-points, cell with vacuum): 86 s (bands at 12 k-points) and 17 min (with a search for the band edges over many further k-points) on 16 vCPUs (Intel Xeon).", "Together these used 7.5 vCPU-hours."]}}